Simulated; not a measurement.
{"formula": "CsRb2Au3P2", "space_group": "R-3m", "property": "band gap", "method": {"name": "HSE06, without phonons or spin–orbit coupling, but for the values that name the coupling", "program": "dft", "known_error": "In our tests on 150 semiconductors to which it gave 1 to 4 eV, HSE06 missed the measured gap by 0.3 eV on average, and was up to about 1 eV too narrow in ionic ones."}, "notes": ["The change that spin–orbit coupling makes to the gap is from HSE06 made self-consistent with it.", "In our tests on 16 gaps under 4 eV, HSE06 with the coupling was 0.2 eV narrower than measured on average, and it can be 1 eV narrower in an ionic crystal.", "Coordinates of k are in the reciprocal axes of the conventional cell."], "structure": {"cell": {"a": 6.293, "c": 20.195}, "sites": [["Cs", "3a", 0, 0, 0], ["Rb", "6c", 0, 0, 0.4122], ["Au", "9d", 0.5, 0, 0.5], ["P", "6c", 0, 0, 0.2442]], "relaxed_in": "r²SCAN+rVV10", "starting_structure": "a calculated one from the Open Quantum Materials Database"}, "values": {"band_gap_eV": 1.81, "gap_type": "indirect, but nearly direct", "valence_top_at": "zone-boundary point k = (0, 0.5, 1)", "conduction_bottom_at": "zone-boundary point k = (0, 0, 1.5)", "least_direct_gap_eV": 1.82, "least_direct_gap_at": "zone-boundary point k = (0, 0.5, 1)", "band_gap_with_spin_orbit_eV": 1.7, "gap_type_with_spin_orbit": "indirect", "least_direct_gap_with_spin_orbit_eV": 1.8}, "ground_state": {"method": "r²SCAN+rVV10", "program": "dft", "energy_above_hull_meV_per_atom": 0, "band_gap_eV": 1.47, "band_gap_with_spin_orbit_eV": 1.36, "magnetic_order": "none"}, "run_times": {"this_property": ["HSE06 single point with band energies, 2 runs (8 atoms): 8 s (16 k-points, bands at 1 k-point) and 30 s (108 k-points, bands at 5 k-points) on 16 vCPUs (Intel Xeon).", "HSE06+SOC single point with band energies (8 atoms, 16 k-points, bands at 1 k-point): 75 s on 16 vCPUs (Intel Xeon).", "Together these used 30 vCPU-minutes."]}}